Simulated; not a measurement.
{"formula": "BAs", "crystal": "BAs", "space_group": "F-43m", "property": "how much a point defect lowers the lattice thermal conductivity", "of": {"defect": "Sb on As's site", "site": "4c (0.25, 0.25, 0.25)", "charge": 0, "unpaired_electrons": 0, "guest's_distance_from_that_site_in_r²SCAN_Å": 0.0, "masses_amu": {"Sb": 121.8, "As": 74.9}, "1e20_per_cm3_as_percent_of_the_atoms": 0.14}, "series": ["Defects on As's site in BAs, at a charge of 0, as scatterers of heat", "Sb on As's site in BAs, at each charge, as a scatterer of heat", "Sb on As's site in different crystals, at a charge of 0, as a scatterer of heat"], "method": {"programs": "VASP 6.6.1 for the forces, phono3py 4.13 for three-phonon scattering and the Boltzmann equation, FourPhonon 1.3 for four-phonon scattering, and our own scripts for the sum over the three lowest branches, isotope scattering (by Tamura's formula), relaxations, force constants and T-matrix", "steps": ["The defect's spin and starting structure were taken from a separate search of ours in VASP, among several structures. By that search's energies in r²SCAN, set against HSE06's band edges, this is its stable charge for Fermi levels from 0 to 1.83 eV above the valence-band top, in a gap of 1.83 eV.", "It was relaxed in r²SCAN in supercells of 64 and 216 sites, and from r²SCAN's structure in HSE06 and in PBEsol in 64, each at that method's own lattice constants. Since one k-point can distort a defect in the small supercell, r²SCAN relaxed it there with 4 symmetric ones, and the force that one alone then leaves was taken out of the other two methods' relaxations. Its distances and stretching constants are given for the large supercell in r²SCAN, and for the small one in the other two.", "In each of those, force constants were calculated for the guest and its first neighbours, and for any far-moved or spin-bearing atoms and their neighbours, by moves of ±0.02 Å, with symmetry used for equivalent atoms. In r²SCAN's small supercell that was done for the nearest 17 atoms, out to about the second neighbours, and every method takes the outer ones' part from there. HSE06 and PBEsol take the change from the small supercell to the large one from r²SCAN. Further out, to about 9 Å, the change in the force constants comes from the defect's strain and the pure crystal's third-order constants.", "Each phonon's rate of scattering is the T-matrix's, which holds to all orders for one defect in an endless crystal (after Mingo and others, 2010). It's averaged over the defect's orientations, multiplied by the concentration, and added to the phonon's other rates. A rate that is given for a frequency is a weighted mean over the phonons within about 12% of it, each scaled to it as the fourth power (or within about 20% and as the square, for the pure crystal's). So near a sharp resonance it can be far from the rate at that very frequency. Mass and bonds interfere, so their separate parts don't add up to the whole. A resonance here is a frequency at which one scattering channel's phase shift rises through an odd multiple of π/2, where that channel scatters as strongly as it can. It may be sharp or very broad, and is counted only if the shift goes on by at least 0.1π before it falls back. The shifts are found with the crystal's spectrum smoothed over about 0.2% of its highest frequency, so a resonance that needs a sharper feature of that spectrum, such as a flat band's edge, isn't counted. In 200 tests on coarser grids of frequencies and wavevectors, 96% gave the same result within 3%. In the others the lowest resonance moved by up to 60%, or was found on only one grid.", "The pure crystal was relaxed in each method, at 0 K and with no thermal expansion. HSE06's was relaxed in r²SCAN with the hybrid's change in the forces and stress added, as found in a supercell of 64 atoms.", "Its harmonic force constants come from moving each atom by ±0.02 Å, in r²SCAN in a supercell of 216 atoms. HSE06's and PBEsol's are those, plus the method's own difference from r²SCAN in 64 atoms. Each supercell has one k-point, away from Γ, and a cutoff of 420 eV. The dipoles' long-range part has VASP's Born charges in PBEsol, and the electronic permittivity in r²SCAN from our DFT code.", "Its third- and fourth-order constants were fitted to the forces in small, randomly shaken supercells, in r²SCAN and in PBEsol. HSE06 has no fit of its own. It takes r²SCAN's, with the third order multiplied by 1.04, the ratio of the two methods' cubic forces in one shaken supercell.", "The conductivity is the lattice's alone, with three-phonon, four-phonon and natural isotope scattering, and is a mean over directions unless one is named. Relaxation times were summed over a mesh of 29,791 wavevectors, except in the three lowest branches, which our own script summed over 6,000 distinct ones that crowd towards Γ. There the three- and four-phonon rates are interpolated, with the three-phonon ones near Γ calculated on meshes two and four times as fine. For longer waves than were calculated, both are taken to fall as the square of the frequency. What the full solution of the Boltzmann equation adds to the relaxation times' result was taken from a mesh of 9,261 wavevectors, and the tunnelling between branches was added."], "known_error": "This method missed our pass mark against measurements at 300 K. For 11 impurities that give few free carriers, r²SCAN's added thermal resistivity is typically off by a factor of 1.6, either way, where the mark was 1.5. The worst three are off by 2.5 to 3, and the conductivity itself typically by 22%. Of 21 pairs of their samples that differ clearly, 15 are in the right order. A twelfth impurity gave no result. The change in the force constants is cut off beyond the nearest atoms, in every method alike. Against r²SCAN's own forces for a frozen sound wave, on ten dopants, that put the bonds' part of the scattering off by about 10% in the middle of the acoustic band, and by a typical factor of 1.5 (2.7 at worst) at the lowest frequencies tested, either way. Against published calculations of 12 defects, r²SCAN's added resistivity is within 40% for nine. For three shallow dopants it's about two to four times smaller than theirs, which we haven't explained."}, "results": {"r²SCAN": {"mean_conductivity_at_300_K_W_per_m_K": {"pure": 1450, "1e17 per cm³": 1430, "1e18 per cm³": 1290, "1e19 per cm³": 726, "1e20 per cm³": 215, "1e21 per cm³": 72.0}, "defects_per_cm3_that_lower_it_by": {"a tenth": 9.2e+17, "half": 1e+19}, "with_1e20_defects_per_cm3": {"fall_at_300_K_percent": 85, "added_thermal_resistivity_at_300_K_m_K_per_kW": 4.0, "conductivity_at_300_K_with_part_of_the_scattering_W_per_m_K": {"the change of mass alone": 214, "the change of the bonds alone": 699}, "other_conductivities_W_per_m_K": {"at 200 K": {"pure": 2620, "with_defects": 282}, "at 400 K": {"pure": 882, "with_defects": 181}, "at 600 K": {"pure": 435, "with_defects": 139}, "with boundaries that limit free paths to 20 nm, at 300 K": {"pure": 24.7, "with_defects": 20.8}, "with boundaries that limit free paths to 100 nm, at 300 K": {"pure": 111, "with_defects": 63.5}, "with boundaries that limit free paths to 1000 nm, at 300 K": {"pure": 617, "with_defects": 142}}, "below_which_half_of_the_heat_is_carried_by_relaxation_times_at_300_K": {"frequency_THz": {"pure": 5.7}, "free_path_nm": {"pure": 870}}, "mean_scattering_rates_of_phonons_at_300_K_per_ns": {"1.5 THz": {"by_the_defects": 0.11, "by_their_mass_alone": 0.1, "by_their_bonds_alone": 0.0054, "in_the_pure_crystal": 3.8}, "2 THz": {"by_the_defects": 0.43, "by_their_mass_alone": 0.38, "by_their_bonds_alone": 0.019, "in_the_pure_crystal": 7.9}, "3 THz": {"by_the_defects": 4.6, "by_their_mass_alone": 3.4, "by_their_bonds_alone": 0.17, "in_the_pure_crystal": 8.1}, "4 THz": {"by_the_defects": 57, "by_their_mass_alone": 31, "by_their_bonds_alone": 1.6, "in_the_pure_crystal": 4.7}, "6 THz": {"by_the_defects": 32, "by_their_mass_alone": 28, "by_their_bonds_alone": 6.3, "in_the_pure_crystal": 3.8}, "8 THz": {"by_the_defects": 20, "by_their_mass_alone": 27, "by_their_bonds_alone": 4.2, "in_the_pure_crystal": 9.2}}}, "lowest_resonance": "none up to 8.8 THz, below which over 90% of the pure crystal's heat is carried", "the_guest's_neighbours": [{"to": "4 B", "distance_Å": 2.2, "stretching_constant_eV_per_Å2": 9.8}], "As's_neighbours_in_the_pure_crystal": [{"to": "4 B", "distance_Å": 2.07, "stretching_constant_eV_per_Å2": 8.2}], "principal_stiffnesses_against_moving_that_atom_alone_eV_per_Å2": {"Sb": [20.9, 20.9, 20.9], "As in the pure crystal": [20.2, 20.2, 20.2]}}, "HSE06": {"mean_conductivity_at_300_K_W_per_m_K": {"pure": 1620, "1e17 per cm³": 1600, "1e18 per cm³": 1430, "1e19 per cm³": 785, "1e20 per cm³": 227, "1e21 per cm³": 75.9}, "defects_per_cm3_that_lower_it_by": {"a tenth": 8.5e+17, "half": 9.3e+18}, "with_1e20_defects_per_cm3": {"fall_at_300_K_percent": 86, "added_thermal_resistivity_at_300_K_m_K_per_kW": 3.8, "conductivity_at_300_K_with_part_of_the_scattering_W_per_m_K": {"the change of mass alone": 228, "the change of the bonds alone": 775}, "other_conductivities_W_per_m_K": {"at 200 K": {"pure": 2810, "with_defects": 300}, "at 400 K": {"pure": 1010, "with_defects": 192}, "at 600 K": {"pure": 505, "with_defects": 150}, "with boundaries that limit free paths to 20 nm, at 300 K": {"pure": 25.3, "with_defects": 21.3}, "with boundaries that limit free paths to 100 nm, at 300 K": {"pure": 114, "with_defects": 65.6}, "with boundaries that limit free paths to 1000 nm, at 300 K": {"pure": 657, "with_defects": 148}}, "below_which_half_of_the_heat_is_carried_by_relaxation_times_at_300_K": {"frequency_THz": {"pure": 5.8}, "free_path_nm": {"pure": 960}}, "mean_scattering_rates_of_phonons_at_300_K_per_ns": {"1.5 THz": {"by_the_defects": 0.11, "by_their_mass_alone": 0.096, "by_their_bonds_alone": 0.0053, "in_the_pure_crystal": 3.2}, "2 THz": {"by_the_defects": 0.41, "by_their_mass_alone": 0.35, "by_their_bonds_alone": 0.018, "in_the_pure_crystal": 6.8}, "3 THz": {"by_the_defects": 4.4, "by_their_mass_alone": 3.2, "by_their_bonds_alone": 0.16, "in_the_pure_crystal": 7.6}, "4 THz": {"by_the_defects": 55, "by_their_mass_alone": 29, "by_their_bonds_alone": 1.5, "in_the_pure_crystal": 4.7}, "6 THz": {"by_the_defects": 33, "by_their_mass_alone": 28, "by_their_bonds_alone": 6.3, "in_the_pure_crystal": 3.5}, "8 THz": {"by_the_defects": 20, "by_their_mass_alone": 27, "by_their_bonds_alone": 3.4, "in_the_pure_crystal": 8.4}}}, "lowest_resonance": "none up to 8.9 THz, below which over 90% of the pure crystal's heat is carried", "the_guest's_neighbours": [{"to": "4 B", "distance_Å": 2.19, "stretching_constant_eV_per_Å2": 10.6}], "As's_neighbours_in_the_pure_crystal": [{"to": "4 B", "distance_Å": 2.06, "stretching_constant_eV_per_Å2": 8.9}], "principal_stiffnesses_against_moving_that_atom_alone_eV_per_Å2": {"Sb": [21.8, 21.8, 21.8], "As in the pure crystal": [21.1, 21.1, 21.1]}}, "PBEsol": {"mean_conductivity_at_300_K_W_per_m_K": {"pure": 1250, "1e17 per cm³": 1240, "1e18 per cm³": 1140, "1e19 per cm³": 687, "1e20 per cm³": 215, "1e21 per cm³": 72.7}, "defects_per_cm3_that_lower_it_by": {"a tenth": 1.2e+18, "half": 1.3e+19}, "with_1e20_defects_per_cm3": {"fall_at_300_K_percent": 83, "added_thermal_resistivity_at_300_K_m_K_per_kW": 3.9, "conductivity_at_300_K_with_part_of_the_scattering_W_per_m_K": {"the change of mass alone": 218, "the change of the bonds alone": 650}, "other_conductivities_W_per_m_K": {"at 200 K": {"pure": 2250, "with_defects": 286}, "at 400 K": {"pure": 770, "with_defects": 179}, "at 600 K": {"pure": 382, "with_defects": 136}, "with boundaries that limit free paths to 20 nm, at 300 K": {"pure": 24.3, "with_defects": 20.5}, "with boundaries that limit free paths to 100 nm, at 300 K": {"pure": 108, "with_defects": 62.5}, "with boundaries that limit free paths to 1000 nm, at 300 K": {"pure": 569, "with_defects": 140}}, "below_which_half_of_the_heat_is_carried_by_relaxation_times_at_300_K": {"frequency_THz": {"pure": 5.4}, "free_path_nm": {"pure": 840}}, "mean_scattering_rates_of_phonons_at_300_K_per_ns": {"1.5 THz": {"by_the_defects": 0.13, "by_their_mass_alone": 0.11, "by_their_bonds_alone": 0.0069, "in_the_pure_crystal": 3.5}, "2 THz": {"by_the_defects": 0.52, "by_their_mass_alone": 0.43, "by_their_bonds_alone": 0.025, "in_the_pure_crystal": 7.3}, "3 THz": {"by_the_defects": 6.7, "by_their_mass_alone": 4.3, "by_their_bonds_alone": 0.24, "in_the_pure_crystal": 6.9}, "4 THz": {"by_the_defects": 65, "by_their_mass_alone": 37, "by_their_bonds_alone": 2.9, "in_the_pure_crystal": 4.9}, "6 THz": {"by_the_defects": 26, "by_their_mass_alone": 23, "by_their_bonds_alone": 5.4, "in_the_pure_crystal": 4.0}, "8 THz": {"by_the_defects": 18, "by_their_mass_alone": 27, "by_their_bonds_alone": 4.9, "in_the_pure_crystal": 11}}}, "lowest_resonance": "none up to 8.4 THz, below which over 90% of the pure crystal's heat is carried", "the_guest's_neighbours": [{"to": "4 B", "distance_Å": 2.2, "stretching_constant_eV_per_Å2": 10.0}], "As's_neighbours_in_the_pure_crystal": [{"to": "4 B", "distance_Å": 2.07, "stretching_constant_eV_per_Å2": 8.4}], "principal_stiffnesses_against_moving_that_atom_alone_eV_per_Å2": {"Sb": [20.1, 20.1, 20.1], "As in the pure crystal": [19.5, 19.5, 19.5]}}}, "agreement": "At 300 K, 1e20 of these defects per cm³ lower the mean conductivity by 85% in r²SCAN, 86% in HSE06 and 83% in PBEsol. So the methods agree closely on the added resistivity, whose largest value is 1.05 times the smallest. Beside that of the As that it replaces, the guest's mean stiffness is 4% higher in r²SCAN, 4% higher in HSE06 and 3% higher in PBEsol. In every method the change of mass alone scatters more than that of the bonds. None of them has a resonance in the range that was searched.", "structure": {"host": {"cell_in_Å": {"r²SCAN": {"a": 4.787}, "HSE06": {"a": 4.768}, "PBEsol": {"a": 4.778}}, "sites_in_r²SCAN": [["B", "4a", 0.0, 0.0, 0.0], ["As", "4c", 0.25, 0.25, 0.25]], "starting_structure": "a measured one from the Crystallography Open Database"}, "the_guest's_place_in_r²SCAN_as_fractions_of_the_cell": [0.25, 0.25, 0.25], "nearby_atoms_in_r²SCAN_in_Å_from_the_guest_with_x_along_a_and_y_in_the_plane_of_a_and_b": [["Sb", 0.0, 0.0, 0.0], ["B", -1.27, -1.27, -1.27], ["B", 1.27, -1.27, 1.27], ["B", -1.27, 1.27, 1.27], ["B", 1.27, 1.27, -1.27], ["As", 2.42, 2.42, -0.01], ["As", -2.42, -2.42, -0.01], ["As", -2.42, -0.01, -2.42], ["As", 0.01, 2.42, -2.42], ["As", 2.42, -0.01, 2.42], ["As", 0.01, -2.42, 2.42], ["As", 2.42, -2.42, 0.01], ["As", -0.01, -2.42, -2.42], ["As", 2.42, 0.01, -2.42], ["As", -2.42, 2.42, 0.01], ["As", -2.42, 0.01, 2.42], ["As", -0.01, 2.42, 2.42]]}, "notes": {"on all the methods": ["These values are for this defect alone, spread at random, with no clusters or precipitates. The higher concentrations may be far more than the crystal can dissolve.", "Spin–orbit coupling is left out.", "In r²SCAN, the added resistivity at 1e20 per cm³ changes by 3% without the finest mesh of wavevectors, by relaxation times, and by under 0.1% if the second neighbours' own force constants come from the strain alone.", "The pure crystal's own force constants and scattering rates were calculated once beforehand, in 80 core-hours, which the runs below leave out."]}, "run_times": ["r²SCAN relaxation in VASP, 2 runs (64 to 216 atoms): 176 to 699 s each on 32 vCPUs (AMD EPYC, Intel Xeon).", "r²SCAN relaxation in VASP (64 atoms): 50 s on 16 vCPUs (AMD EPYC).", "r²SCAN force constants in VASP (64 atoms): 364 s on 16 vCPUs (AMD EPYC).", "the change in the force constants, and the supercell's stability, 4 runs: 2 s each on 4 vCPUs (AMD EPYC, Intel Xeon).", "r²SCAN force constants in VASP (216 atoms): 1,083 s on 32 vCPUs (AMD EPYC).", "the T-matrix, and the Boltzmann equation in phono3py, 3 runs: 272 to 318 s each on 16 vCPUs (AMD EPYC, Intel Xeon).", "the scattering's phase shifts, for any resonances, 3 runs: 75 to 79 s each on 16 vCPUs (AMD EPYC, Intel Xeon).", "HSE06 relaxation in VASP (64 atoms): 174 s on 16 vCPUs (AMD EPYC).", "HSE06 force constants in VASP (64 atoms): 670 s on 16 vCPUs (AMD EPYC).", "PBEsol relaxation in VASP (64 atoms): 30 s on 16 vCPUs (Intel Xeon).", "PBEsol force constants in VASP (64 atoms): 118 s on 16 vCPUs (AMD EPYC)."]}